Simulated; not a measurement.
{"series": "Ions by the loss of X from Al(OH)X, in the gas", "what_changes": "the ligand X", "about": "These values are gathered from the members' own records, and the series may have further members that aren't given here. A pair of members is compared in the methods that have both. The methods disagree on it if two put it in opposite orders, each by more than any stated margin, and it's otherwise too close to tell if one is within that margin. Signs are counted likewise. A percentage is null where the mean size is within the margin. Agreement between methods doesn't show that they're right.", "quantities": [{"quantity": "the threshold at 0 K of dissociative attachment, with the electron on what is lost, in eV", "methods_and_checks": ["A threshold is the least energy that an electron has to bring for the parts at rest, with no barrier or resonance calculated, and a negative one means that the step gives out energy. Single points in PySCF, in a triple-zeta basis with diffuse functions (quadruple zeta for CCSD(T)), on ωB97X-D3(BJ) structures, with a shared spin–orbit shift and, unless the value is vertical, zero-point energy. A member may never have been made. Each ion has the lowest form that any start reached. Other isomers weren't searched for, and may lie lower. Thresholds of attachment aren't checked against measurements."], "members": [{"member": "e⁻ + AlH(OH) → Al(OH) + H⁻ (X = H)", "ωB97M-V": 0.54, "PBE0-D3(BJ)": 0.93, "r²SCAN-D4": 1.03, "B2GP-PLYP-D3(BJ)": 0.94, "CCSD(T)": 0.73}, {"member": "e⁻ + AlMe(OH) → Al(OH) + CH3⁻ (X = Me)", "ωB97M-V": 1.21, "PBE0-D3(BJ)": 1.59, "r²SCAN-D4": 1.66, "B2GP-PLYP-D3(BJ)": 1.44, "CCSD(T)": 1.31}, {"member": "e⁻ + AlF(OH) → Al(OH) + F⁻ (X = F)", "ωB97M-V": 1.08, "PBE0-D3(BJ)": 1.38, "r²SCAN-D4": 1.6, "B2GP-PLYP-D3(BJ)": 1.29, "CCSD(T)": 1.28}, {"member": "e⁻ + AlCl(OH) → Al(OH) + Cl⁻ (X = Cl)", "ωB97M-V": -0.75, "PBE0-D3(BJ)": -0.42, "r²SCAN-D4": -0.25, "B2GP-PLYP-D3(BJ)": -0.52, "CCSD(T)": -0.58}, {"member": "e⁻ + Al(OH)2 → Al(OH) + OH⁻ (X = OH, hydroxo)", "ωB97M-V": 1.46, "PBE0-D3(BJ)": 1.78, "r²SCAN-D4": 1.96, "B2GP-PLYP-D3(BJ)": 1.65, "CCSD(T)": 1.58}], "agreement": {"margin": 0.05, "all methods": {"on_each_member's_sign": {"agree": 5, "disagree": 0}, "on_each_pair's_order": {"agree": 9, "disagree": 0, "too_close_to_tell": 1}}, "PBE0-D3(BJ) against ωB97M-V": {"on_each_member's_sign": {"agree": 5, "disagree": 0}, "on_each_pair's_order": {"agree": 10, "disagree": 0}, "mean_difference": 0.344, "mean_absolute_difference_as_percent_of_the_mean_size": 34.1, "mean_absolute_difference_in_changes_between_members_as_percent_of_their_mean_size": 4.7}, "r²SCAN-D4 against ωB97M-V": {"on_each_member's_sign": {"agree": 5, "disagree": 0}, "on_each_pair's_order": {"agree": 10, "disagree": 0}, "mean_difference": 0.492, "mean_absolute_difference_as_percent_of_the_mean_size": 48.8, "mean_absolute_difference_in_changes_between_members_as_percent_of_their_mean_size": 2.9}, "B2GP-PLYP-D3(BJ) against ωB97M-V": {"on_each_member's_sign": {"agree": 5, "disagree": 0}, "on_each_pair's_order": {"agree": 10, "disagree": 0}, "mean_difference": 0.252, "mean_absolute_difference_as_percent_of_the_mean_size": 25.0, "mean_absolute_difference_in_changes_between_members_as_percent_of_their_mean_size": 8.6}, "CCSD(T) against ωB97M-V": {"on_each_member's_sign": {"agree": 5, "disagree": 0}, "on_each_pair's_order": {"agree": 9, "disagree": 0, "too_close_to_tell": 1}, "mean_difference": 0.156, "mean_absolute_difference_as_percent_of_the_mean_size": 15.5, "mean_absolute_difference_in_changes_between_members_as_percent_of_their_mean_size": 5.3}}}, {"quantity": "the threshold at 0 K of dissociative ionisation, in eV", "methods_and_checks": ["A threshold is the least energy that an electron has to bring for the parts at rest, with no barrier or resonance calculated, and a negative one means that the step gives out energy. Single points in PySCF, in a triple-zeta basis with diffuse functions (quadruple zeta for CCSD(T)), on ωB97X-D3(BJ) structures, with a shared spin–orbit shift and, unless the value is vertical, zero-point energy. A member may never have been made. Each ion has the lowest form that any start reached. Other isomers weren't searched for, and may lie lower. The check that follows covers only the members that are marked as within it. On 16 measured thresholds of dissociative ionisation (of halomethanes, three hydrides and three carbonyls), ωB97M-V is off by a mean of 0.25 eV (2.1%), which passes the limit of 3% that was set beforehand, as do its trends."], "members": [{"member": "e⁻ + AlH(OH) → Al(OH)⁺ + H + 2 e⁻ (X = H)", "ωB97M-V": 10.37, "PBE0-D3(BJ)": 10.4, "r²SCAN-D4": 10.42, "B2GP-PLYP-D3(BJ)": 10.31, "CCSD(T)": 10.42}, {"member": "e⁻ + AlMe(OH) → Al(OH)⁺ + CH3 + 2 e⁻ (X = Me)", "ωB97M-V": 10.33, "PBE0-D3(BJ)": 10.4, "r²SCAN-D4": 10.25, "B2GP-PLYP-D3(BJ)": 10.25, "CCSD(T)": 10.33}, {"member": "e⁻ + AlF(OH) → Al(OH)⁺ + F + 2 e⁻ (X = F)", "ωB97M-V": 13.48, "PBE0-D3(BJ)": 13.49, "r²SCAN-D4": 13.6, "B2GP-PLYP-D3(BJ)": 13.5, "CCSD(T)": 13.6}, {"member": "e⁻ + AlCl(OH) → Al(OH)⁺ + Cl + 2 e⁻ (X = Cl)", "ωB97M-V": 11.9, "PBE0-D3(BJ)": 11.99, "r²SCAN-D4": 12.03, "B2GP-PLYP-D3(BJ)": 11.85, "CCSD(T)": 11.92}, {"member": "e⁻ + Al(OH)2 → Al(OH)⁺ + OH + 2 e⁻ (X = OH, hydroxo)", "ωB97M-V": 12.23, "PBE0-D3(BJ)": 12.25, "r²SCAN-D4": 12.29, "B2GP-PLYP-D3(BJ)": 12.25, "CCSD(T)": 12.33}], "agreement": {"margin": 0.05, "all methods": {"on_each_member's_sign": {"agree": 5, "disagree": 0}, "on_each_pair's_order": {"agree": 9, "disagree": 0, "too_close_to_tell": 1}}, "PBE0-D3(BJ) against ωB97M-V": {"on_each_member's_sign": {"agree": 5, "disagree": 0}, "on_each_pair's_order": {"agree": 9, "disagree": 0, "too_close_to_tell": 1}, "mean_difference": 0.044, "mean_absolute_difference_as_percent_of_the_mean_size": 0.4, "mean_absolute_difference_in_changes_between_members_as_percent_of_their_mean_size": 2.6}, "r²SCAN-D4 against ωB97M-V": {"on_each_member's_sign": {"agree": 5, "disagree": 0}, "on_each_pair's_order": {"agree": 9, "disagree": 0, "too_close_to_tell": 1}, "mean_difference": 0.056, "mean_absolute_difference_as_percent_of_the_mean_size": 0.8, "mean_absolute_difference_in_changes_between_members_as_percent_of_their_mean_size": 6.0}, "B2GP-PLYP-D3(BJ) against ωB97M-V": {"on_each_member's_sign": {"agree": 5, "disagree": 0}, "on_each_pair's_order": {"agree": 9, "disagree": 0, "too_close_to_tell": 1}, "mean_difference": -0.03, "mean_absolute_difference_as_percent_of_the_mean_size": 0.4, "mean_absolute_difference_in_changes_between_members_as_percent_of_their_mean_size": 3.4}, "CCSD(T) against ωB97M-V": {"on_each_member's_sign": {"agree": 5, "disagree": 0}, "on_each_pair's_order": {"agree": 9, "disagree": 0, "too_close_to_tell": 1}, "mean_difference": 0.058, "mean_absolute_difference_as_percent_of_the_mean_size": 0.5, "mean_absolute_difference_in_changes_between_members_as_percent_of_their_mean_size": 3.9}}}]}